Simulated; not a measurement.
{"formula": "Mg2Ag8Sn", "space_group": "C2/m", "property": "Mössbauer parameters", "of": {"nucleus": "119Sn"}, "method": {"name": "r²SCAN", "program": "dft", "known_error": "In our tests its isomer shifts missed 27 measured ones by 0.12 mm/s on average, and its splittings were typically a quarter off, and too large for tin(II)."}, "notes": ["The parameters are for atoms at rest. Velocities are for the γ ray of 23.87 keV. The splitting has the sign of eQVzz, for the excited level's tabulated quadrupole moment Q of −132 mb (Stone, IAEA, INDC(NDS)-0833, 2021).", "The isomer shift is against CaSnO₃ or SnO₂, from the density at the nucleus by a straight line that is fitted to the measured shifts of 27 sites. How well it ranks similar crystals hasn't been tested.", "Spin–orbit coupling is left out, which can move the gradients at and beside Sn. In our tests it moved some heavy elements' by next to nothing, and Bi's in Bi₂Se₃ by over half.", "The remaining notes are on the crystal's structure and ground state.", "r²SCAN puts grey tin, the reference for Sn, about 0.1 eV per atom too far below white tin, the metal (against the real difference in Mehl et al., arXiv:2010.07168). So a metal's formation energy can be about 0.1 eV too high for each Sn atom, as our fit to measured intermetallics also finds, with a wide scatter. That changes its energy above the hull only where elemental Sn is a competing phase."], "caution": "Some of these results are doubtful; see the notes after them.", "structure": {"cell": {"a": 14.874, "b": 4.211, "c": 6.569, "beta": 105.5}, "sites": [["Mg", "4i", 0.2776, 0, 0.3515], ["Ag", "4i", 0.0944, 0, 0.4555], ["Ag", "4i", 0.1811, 0, 0.9073], ["Ag", "4i", 0.3571, 0, 0.81], ["Ag", "4i", 0.4571, 0, 0.2792], ["Sn", "2a", 0, 0, 0]], "relaxed_in": "r²SCAN", "starting_structure": "a calculated one from the Alexandria database"}, "values": {"sites": {"Sn": {"isomer_shift_mm_per_s": 2.08, "quadrupole_splitting_mm_per_s": 0.14}}}, "ground_state": {"method": "r²SCAN", "program": "dft", "energy_above_hull_meV_per_atom": 27, "magnetic_order": "none"}, "notes_on_the_results": {"notes": ["At Sn, a coarser mesh of k-points changes the quadrupole splitting by 0.04 mm/s.", "So its gradient, in 10²¹ V/m², isn't given as a value: Vzz = −1.57 towards a neighbouring Ag and η = 0.65.", "By Löwdin's projections, Sn's valence shell holds 1.70 s and 3.36 p electrons, of which the p orbital along the axis of Vzz holds 1.14 electrons, and the two across it 1.11 each on average. These counts move charge from anions to cations, so they compare only between sites with like neighbours, and to about 0.03 electron. In our tests an imbalance of under 0.2 electron followed the gradient poorly. In a few test crystals an s electron was worth about +3.6 mm/s of shift, and a p electron −0.4."]}, "run_times": {"this_property": ["r²SCAN single point with electric field gradients, 2 runs (11 atoms): 11 s (450 k-points) and 44 s (1,024 k-points) on 16 vCPUs.", "r²SCAN single point (11 atoms, 450 k-points): 16 s on 16 vCPUs (AMD EPYC).", "Together these used 19 vCPU-minutes."]}}